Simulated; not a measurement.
{"formula": "LaInO3", "space_group": "Pnma", "property": "point defect", "of": {"defect": "Co on In's site"}, "method": {"name": "HSE06 supercell at one k-point, with the atoms held where r²SCAN left them after a search in PBEsol, and corrected for its size", "program": "VASP 6.6.1, with our DFT code for the band gap and the permittivities, and pydefect 0.10.1 for the correction", "known_error": "Twelve levels of V to Ni in five semiconductors, none an oxide or halide, lay 0.2 eV too near the valence band on average and up to 0.75."}, "notes": ["Charges from +4 to −2 were calculated, in a supercell of 80 atoms whose images lie 11.5 Å apart. There, at one mean-value k-point, away from Γ, VASP relaxed 32 defect structures with PBEsol, and then, with r²SCAN, the best at each charge that the defect held. A relaxation stops, often at its first step in the second functional, once it is predicted to gain under 4 meV more in the first or 8 meV in the second, and that gain is counted. One that runs out of steps may have up to 50 meV left. The size correction (after Kumagai and Oba) uses a static permittivity of 22 to 28 by axis.", "VASP then ran HSE06 on six of the defect's structures and on the perfect cell, with the atoms held. Those are the states that were stable in r²SCAN or might become so, and the hybrid hasn't tested any other charge. The valence-band top is the perfect cell's highest level, moved by r²SCAN's step from its k-point to the true top, and the gap of 4.3 eV is HSE06's by our DFT code.", "An electron that might trap itself beside it wasn't sought.", "The remaining notes are on the crystal's structure and ground state.", "The gap in r²SCAN is typically 20 to 30% too narrow, by our tests."], "caution": "Some of these results are doubtful; see the notes after them.", "values": {"stable_charges": null, "transition_levels": null}, "structure": {"cell": {"a": 5.95, "b": 8.251, "c": 5.735}, "sites": [["La", "4c", 0.0533, 0.25, 0.4845], ["In", "4a", 0, 0, 0], ["O", "4c", 0.4552, 0.25, 0.6129], ["O", "8d", 0.1983, 0.5597, 0.696]], "relaxed_in": "r²SCAN", "starting_structure": "a measured one from the Crystallography Open Database"}, "ground_state": {"method": "r²SCAN", "program": "our DFT code", "energy_above_hull_meV_per_atom": 0, "magnetic_order": "none"}, "notes_on_the_results": {"notes": ["Its levels in HSE06 aren't settled, since not every run finished soundly.", "Counting from the valence-band top, the study from r²SCAN's energies, in the same gap, has (+3/+2) at 0.28 eV; (+2/+1) at 0.69 eV; (+1/0) at 1.50 eV; (0/−1) at 2.19 eV.", "These further numbers aren't settled. By HSE06's own states, at +2, +1, 0, −1 and −2, (+2/+1) lies 0.13 eV above the valence-band top, (+1/0) lies 1.04 eV above the valence-band top and (0/−1) lies 1.44 eV above the valence-band top.", "The remaining notes are on the crystal's structure and ground state.", "Only estimates put some other structures of this formula higher, so one may still be lower. They rest partly on a stored DFT result in our DFT code's r²SCAN, and partly on structures that a learned potential relaxed, and DFT didn't."]}, "run_times": {"this_property": ["Our DFT code, r²SCAN single point (20 atoms, 36 k-points): 11 s on 4 vCPUs (Intel Xeon 6975P-C).", "Our DFT code, HSE06 single point with band energies (20 atoms, 24 k-points, bands at 2 k-points): 52 s on 16 vCPUs (AMD EPYC).", "Our DFT code, r²SCAN single point with band energies (20 atoms, 64 k-points, bands at 4 k-points): 9 s on 4 vCPUs (AMD EPYC 9R45).", "Our DFT code, r²SCAN DFPT Γ-point phonons, permittivity and Born charges with their ground state (20 atoms, 36 k-points, further k-points of its own for the field's response): 1.9 min on 4 vCPUs (AMD EPYC 9R45).", "pydefect, finite-size charge corrections, 42 runs: 2 to 3 s each on 4 vCPUs, summing to 91 s.", "Its runs, timed or not, include those on the perfect crystal, and the semilocal search for the defect's structures."]}}